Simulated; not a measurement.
{"title": "H* + H* → H₂(g), with both atoms from the first of two neighbouring top atoms that aren't dimerised (GeH–H and GeH–H) on H-covered Ge(001)-2×1, strained by +1.5% in its plane", "sort": "recombinative desorption", "process": "epitaxy on Ge from the vapour, or its doping, pretreatment or contamination", "equation": "H* + H* → H₂(g)", "surface": "H-covered Ge(001)-2×1, strained by +1.5% in its plane: rows of dimers, of which one in eight is opened into two units like those of the dihydride. Each dangling bond bears H. The site is two neighbouring top atoms that aren't dimerised (Ge and Ge), which each bear H. Each also has an outer H. In this step both atoms leave the first. A later move of H from the second, which would give a monohydride dimer, wasn't sought. In the equation, * marks a group on the surface.", "series": [{"series": "recombinative desorption, as the site changes (reaction: H* + H* → H₂(g); crystal: Ge; face: (001)-2×1; cover of the other sites: H; strain: strained by +1.5% in its plane)", "what_changes": "the site", "here": "with both atoms from the first of two neighbouring top atoms that aren't dimerised (GeH–H and GeH–H)"}, {"series": "recombinative desorption, as the strain changes (reaction: H* + H* → H₂(g); crystal: Ge; face: (001)-2×1; cover of the other sites: H; with both atoms from the first of two neighbouring top atoms that aren't dimerised (GeH–H and GeH–H))", "what_changes": "the strain", "here": "strained by +1.5% in its plane"}, {"series": "recombinative desorption, as the crystal changes (reaction: H* + H* → H₂(g); face: (001)-2×1; cover of the other sites: H; site: two neighbouring top atoms that aren't dimerised, of which only the first reacts; strain: strained by +1.5% in its plane)", "what_changes": "the crystal", "here": "Ge, with both atoms from the first of two neighbouring top atoms that aren't dimerised (GeH–H and GeH–H)"}, {"series": "recombinative desorption, as the reaction changes (crystal: Ge; face: (001)-2×1; cover of the other sites: H; site: two neighbouring top atoms that aren't dimerised, of which only the first reacts; strain: strained by +1.5% in its plane)", "what_changes": "the reaction", "here": "H* + H* → H₂(g), with both atoms from the first of two neighbouring top atoms that aren't dimerised (GeH–H and GeH–H)"}], "method": {"slab": "The slab has 7 atomic layers, and was built, before its strain, at the bulk's r²SCAN+rVV10 lattice constants. Its lowest two layers are held, as is the underside's ending of H. The top's reconstruction and cover were chosen, and weren't tested against others. For this record DFT relaxed all but the 64 held atoms of the slab's 162 (Ge₁₁₂H₅₀), in a periodic cell of 16.24 by 16.24 Å at 90° (2.64 nm²) that is 27.5 Å high.", "dft": "Plane-wave PAW DFT in our DFT code, with a cutoff of 510 eV (around which the plane waves fade out), the single k-point (0.25, 0.25), Gaussian smearing of 0.02 eV and a dipole correction. Each gas is one molecule in a box, at the same cutoff. Structures were converged on r²SCAN+rVV10's own forces, to 0.03 eV/Å unless a doubt says otherwise, by our optimiser, in which a learned potential only chooses the next point. Each energy is then a single point with a search for lower electronic states, magnetic ones included. The values in HSE06-D3(BJ), rev-vdW-DF2, RPBE and ωB97M-V are such single points on r²SCAN+rVV10's structures, and not those methods' own minima or saddles. RPBE has no dispersion term, so can put a state that dispersion binds, as it does a large adsorbed molecule, far too high.", "search": "Paths were searched with the potential PET-MAD (PET-MAD-S 1.6, learned from r²SCAN without spin), with D3(BJ) added. From 1 choice of reacting atoms it relaxed 106 poses with the bonds half made, tried to climb from 12 of them to saddles, and drove the bonds from 10 other starts, and found 21 paths, repeats included. 3 of the lowest paths were then tried in DFT. The record gives one that runs downhill from the gas if there is one, and otherwise the lowest, preferring those without side reactions. Each saddle has a negative curvature in DFT, and was followed down on both sides. A lower path, or another reaction altogether, may exist.", "clusters": "A value “on a cluster” is the slab's in ωB97M-V, plus the named method's less ωB97M-V's on H12Ge4, which is cut from each structure around the reacting atoms, with H on its 8 cut bonds. A gas is its own cluster. Those runs are our DFT code's, all-electron and scalar-relativistic, with the functionals in x2c-TZVPPall with added diffuse functions, and with no counterpoise correction. CCSD(T) is on restricted Hartree–Fock orbitals, with a frozen core and frozen natural orbitals, in x2c-TZVPPall, and MP2 adds the step to x2c-QZVPPall with diffuse functions, without extrapolating. Whatever the cluster leaves out, such as most of a molecule's binding by dispersion, stays the hybrid's. As a test of the cut, the change from r²SCAN+rVV10 to ωB97M-V in the barrier differs by 0.02 eV between cluster and slab, or 1% of that value.", "zero_point_terms": "They are harmonic, from the vibrations of 5 atoms at and around the reacting bonds, with all the others held. Each is for r²SCAN+rVV10's own states, and needn't suit a method whose value is between others.", "warnings": "The optimiser's points go through the program's interface for dynamics, which can warn of a trajectory's energy whenever the search jumps to an unrelated structure. A real change of electronic state at a given structure shows against its single point, and is then listed as a doubt."}, "known_errors": ["This sort of step missed our check against measurements. Against 6 measured barriers to the desorption of H₂ from Si, Ge and diamond, and of HCl and HBr from Ge, with zero-point terms added and the lowest of our mechanisms for each, r²SCAN+rVV10 was off by 0.33 eV on average (15% of their mean size), and too high in 4. On the same structures the error was 0.34 eV (15%) in HSE06-D3(BJ), 0.43 eV (19%) in rev-vdW-DF2, 0.49 eV (21%) in RPBE. Of 8 differences over 0.3 eV between those cases, r²SCAN+rVV10 had the right sign in 8, and was off by 0.63 eV (39%) on average. Most of the references rest on desorption peaks with an assumed prefactor, and are uncertain by about 15%. The largest misses, on diamond, are each for one mechanism. ", "In 94 random steps of this kind, a second search with two to four times the tries found a path more than 0.1 eV lower, or one with no barrier, in 6, where barriers averaged 1.0 eV. Six slower ones hadn't ended, and neither search can find a mechanism that wasn't among its routes.", "On our structures, mostly of non-metals, VASP's single points repeated 133 of r²SCAN+rVV10's barriers to 0.008 eV on average (1% of their mean size), and 159 reaction energies to 0.012 eV (1%). A finer k-mesh moved such values by under 0.01 eV on average (under 1%), and by 0.17 eV at most.", "Energies are electronic ones, extrapolated to no smearing, with no zero-point, thermal or entropy terms and no spin–orbit coupling. They hold for this slab and coverage, and the slab's size wasn't varied for this case."], "doubts": ["Some of these results are doubtful; see the notes after them."], "reacting_bonds": {"site_and_mechanism": "both atoms leave one Ge atom", "bonds_to_form": ["H145–H161"], "bonds_to_break": ["Ge11–H145", "Ge11–H161"]}, "outcome": "One saddle was found on the path.", "values": [{"quantity": "barrier", "definition": "The energy of the saddle less that of the surface before the step.", "eV": {"r²SCAN+rVV10": 1.66, "CCSD(T) on a cluster": 1.83, "HSE06-D3(BJ)": 1.73, "rev-vdW-DF2": 1.5, "RPBE": 1.56, "ωB97M-V": 1.83}, "agreement": "The slab's 4 methods with dispersion span 0.33 eV, or 20% of r²SCAN+rVV10's value.", "zero_point_term_to_add_eV": {"r²SCAN+rVV10": -0.11}}, {"quantity": "reverse barrier", "definition": "The energy of the saddle less that of the path's end.", "eV": {"r²SCAN+rVV10": 0.66, "CCSD(T) on a cluster": 0.64, "HSE06-D3(BJ)": 0.76, "rev-vdW-DF2": 0.8, "RPBE": 0.78, "ωB97M-V": 0.69}, "agreement": "The slab's 4 methods with dispersion span 0.14 eV, or 21% of r²SCAN+rVV10's value.", "zero_point_term_to_add_eV": {"r²SCAN+rVV10": -0.06}}, {"quantity": "reaction energy", "definition": "The energy of the products apart less that of the surface before the step. It's negative where the step releases energy. The surface after was relaxed from this path's end, and may not be in its lowest form.", "eV": {"r²SCAN+rVV10": 0.93, "CCSD(T) on a cluster": 1.16, "HSE06-D3(BJ)": 0.96, "rev-vdW-DF2": 0.59, "RPBE": 0.46, "ωB97M-V": 1.13}, "agreement": "The slab's 4 methods with dispersion agree on the sign, and span 0.54 eV, or 58% of r²SCAN+rVV10's value. RPBE, without dispersion, has the same sign as r²SCAN+rVV10.", "zero_point_term_to_add_eV": {"r²SCAN+rVV10": -0.13}}, {"quantity": "reaction energy before anything leaves", "definition": "The energy of the path's end less that of the surface before the step.", "eV": {"r²SCAN+rVV10": 1.01, "CCSD(T) on a cluster": 1.19, "HSE06-D3(BJ)": 0.98, "rev-vdW-DF2": 0.71, "RPBE": 0.79, "ωB97M-V": 1.14}, "agreement": "The slab's 4 methods with dispersion agree on the sign, and span 0.43 eV, or 43% of r²SCAN+rVV10's value. RPBE, without dispersion, has the same sign as r²SCAN+rVV10.", "zero_point_term_to_add_eV": {"r²SCAN+rVV10": -0.05}}, {"quantity": "desorption energy of what leaves", "definition": "The energy of the products apart less that of the path's end. It includes the surface's relaxation afterwards, and no barrier to it was searched for.", "eV": {"r²SCAN+rVV10": -0.08, "CCSD(T) on a cluster": -0.04, "HSE06-D3(BJ)": -0.02, "rev-vdW-DF2": -0.12, "RPBE": -0.33, "ωB97M-V": -0.01}, "agreement": "The slab's 4 methods with dispersion agree on the sign, and span 0.11 eV. RPBE, without dispersion, has the same sign as r²SCAN+rVV10.", "zero_point_term_to_add_eV": {"r²SCAN+rVV10": -0.08}}], "rate_constants": {"about": "log₁₀ of rates in s⁻¹ over one saddle at one site, by harmonic transition-state theory. Each takes its method's energies, and r²SCAN+rVV10's quantum vibrations of the atoms that the zero-point terms cover, with those under 50 cm⁻¹ raised to that. The spread is that of the methods with dispersion. It isn't the whole error, since tunnelling, other paths, anharmonic motion and the other atoms' entropy are left out. None is given where a barrier is too low for the theory, or from a molecule that the method binds by under 3kT. They haven't been checked against measurements, and aren't rates of growth or etching.", "tables": [{"of": "From the surface before the step over the saddle.", "rates": [{"celsius": 300, "log10_per_second": {"r²SCAN+rVV10": -0.3, "CCSD(T) on a cluster": -1.8, "HSE06-D3(BJ)": -1.0, "rev-vdW-DF2": 1.1, "RPBE": 0.5, "ωB97M-V": -1.8}, "spread_in_decades": 2.9}, {"celsius": 400, "log10_per_second": {"r²SCAN+rVV10": 1.7, "CCSD(T) on a cluster": 0.5, "HSE06-D3(BJ)": 1.2, "rev-vdW-DF2": 2.9, "RPBE": 2.5, "ωB97M-V": 0.5}, "spread_in_decades": 2.4}, {"celsius": 500, "log10_per_second": {"r²SCAN+rVV10": 3.3, "CCSD(T) on a cluster": 2.2, "HSE06-D3(BJ)": 2.8, "rev-vdW-DF2": 4.3, "RPBE": 3.9, "ωB97M-V": 2.2}, "spread_in_decades": 2.1}]}]}, "states": {"about": "All of these are r²SCAN+rVV10's, unless a key names another method. An atom's number is its place in the cell, and a bonded neighbour is any atom within about 1.3 times the sum of the covalent radii, which at a saddle can be a mere contact. Energies count from the surface before the step, with any arriving gas far away. An imaginary wavenumber is from DFT's curvature along a direction that the optimiser's model gave, so its size is a lower limit. Stiff vibrations are the harmonic ones above 1300 cm⁻¹, of the atoms around the reacting bonds alone. Bader's charges are left out where their basins were doubtful, and on a slab with covalent bonds between like atoms, where their signs can mislead. Löwdin's are on another scale, and are too positive by the electrons that their orbitals miss, as their mean shows. A slab's gap and edges are those of the whole thin slab at its k-points, surface states and underside included, so they aren't the material's own. Those points omit Γ, so they can overstate even the slab's gap, and serve only to compare states. Where a molecule has no bound empty level, its LUMO is a state of its box. The dipole is the whole cell's, and is positive where its positive end is on top.", "in_order": [{"state": "the surface before the step", "is": "a minimum", "energy_eV": 0.0, "lengths_Å": {"H145–H161": 2.47, "Ge11–H145": 1.54, "Ge11–H161": 1.53}, "stiff_vibrations_per_cm": [2055, 2094], "bonded_neighbours_Å": {"Ge11": "H161 1.53, H145 1.54, Ge23 2.45, Ge27 2.45", "H145": "Ge11 1.54", "H161": "Ge11 1.53"}, "loewdin_charges_e": {"Ge11": 0.17, "H145": -0.04, "H161": -0.03, "mean of all atoms": 0.03}, "gap_eV": {"r²SCAN+rVV10": 1.76, "HSE06-D3(BJ)": 2.15}, "band_edges_from_the_vacuum_eV": {"r²SCAN+rVV10": {"highest_filled": -5.18, "lowest_empty": -3.42}, "HSE06-D3(BJ)": {"highest_filled": -5.35, "lowest_empty": -3.2}}, "dipole_e_Å": 0.16}, {"state": "the path's start", "is": "a minimum", "energy_eV": 0.0, "lengths_Å": {"H145–H161": 2.47, "Ge11–H145": 1.54, "Ge11–H161": 1.53}}, {"state": "the saddle", "is": "a saddle", "energy_eV": 1.66, "lengths_Å": {"H145–H161": 1.22, "Ge11–H145": 1.71, "Ge11–H161": 1.6}, "angles_deg": {"Ge11–H145–H161": 64, "Ge11–H161–H145": 73}, "imaginary_wavenumber_per_cm": 1148, "stiff_vibrations_per_cm": [1544, 1844], "bonded_neighbours_Å": {"Ge11": "H161 1.60, H145 1.71, Ge23 2.49, Ge27 2.49", "H145": "Ge11 1.71", "H161": "Ge11 1.60"}, "loewdin_charges_e": {"Ge11": -0.06, "H145": 0.07, "H161": 0.08, "mean of all atoms": 0.03}, "gap_eV": {"r²SCAN+rVV10": 1.75, "HSE06-D3(BJ)": 2.13}, "dipole_e_Å": 0.16}, {"state": "the path's end", "is": "a minimum", "energy_eV": 1.01, "lengths_Å": {"H145–H161": 0.75, "Ge11–H145": 2.55, "Ge11–H161": 2.38}, "stiff_vibrations_per_cm": [4194], "bonded_neighbours_Å": {"Ge11": "H162 1.85, Ge27 2.54, Ge23 2.54", "H145": "H161 0.75", "H161": "H145 0.75"}, "loewdin_charges_e": {"Ge11": 0.06, "H145": 0.03, "H161": 0.07, "mean of all atoms": 0.03}, "gap_eV": {"r²SCAN+rVV10": 1.69, "HSE06-D3(BJ)": 2.07}, "dipole_e_Å": 0.18, "other_bonds_since_the_reactants": "Ge11–H162 formed"}, {"state": "the surface after the step", "is": "a minimum", "bonded_neighbours_Å": {"Ge11": "H162 1.82, Ge23 2.53, Ge27 2.53"}, "loewdin_charges_e": {"Ge11": 0.06, "mean of all atoms": 0.03}, "gap_eV": {"r²SCAN+rVV10": 1.47, "HSE06-D3(BJ)": 1.9}, "band_edges_from_the_vacuum_eV": {"r²SCAN+rVV10": {"highest_filled": -5.11, "lowest_empty": -3.64}, "HSE06-D3(BJ)": {"highest_filled": -5.28, "lowest_empty": -3.37}}, "dipole_e_Å": 0.14, "other_bonds_since_the_reactants": "Ge11–H162 formed"}, {"state": "the leaving gas", "is": "a molecule of H₂", "lengths_Å": {"H145–H161": 0.74}, "stiff_vibrations_per_cm": [4429], "bonded_neighbours_Å": {"H145": "H161 0.74", "H161": "H145 0.74"}, "loewdin_charges_e": {"H145": 0.04, "H161": 0.04, "mean of all atoms": 0.04}, "homo_lumo_gap_eV": {"r²SCAN+rVV10": 10.91, "HSE06-D3(BJ)": 11.49}}]}, "structures": {"about": "Positions in Å of the reacting groups and the atoms that hold them, with the vacuum along +z. The slab is periodic in its plane, so two bonded atoms may be printed a cell apart. The minima and saddles are r²SCAN+rVV10's.", "the path's start": "Ge11 8.01 8.12 15.34; Ge23 8.19 6.08 13.99; Ge27 8.19 10.16 13.99; H145 6.60 8.12 15.95; H161 9.00 8.12 16.51; H162 11.30 8.12 16.51", "the saddle": "Ge11 8.34 8.12 15.42; Ge23 8.18 6.08 14.00; Ge27 8.18 10.16 14.00; H145 6.66 8.12 15.15; H161 7.01 8.12 16.32; H162 11.30 8.12 16.52", "the path's end": "Ge11 8.50 8.12 15.69; Ge23 8.24 6.19 14.06; Ge27 8.24 10.05 14.06; H145 5.95 8.13 15.46; H161 6.17 8.12 16.18; H162 10.35 8.12 15.65"}, "notes_on_the_results": {"doubts": ["The products apart lie below the path's end, so the surface or the molecule has rearranged, and the desorption energy is no plain binding energy."]}, "run_times": ["relaxations with the learned potential PET-MAD and D3(BJ) (162 atoms): 21 s on 8 vCPUs (Intel Xeon).", "search for the step's paths with the learned potential PET-MAD and D3(BJ) (162 atoms): 4,946 s on 16 vCPUs (AMD EPYC).", "r²SCAN+rVV10 relaxation in our DFT code, with the learned potential PET-MAD choosing the steps, 2 runs (160 to 162 atoms): 108 to 205 s each on 16 vCPUs (AMD EPYC, Intel Xeon).", "r²SCAN+rVV10 single point in our DFT code, with a search for lower electronic states, 6 runs (160 to 162 atoms): 207 to 959 s each on 16 vCPUs (AMD EPYC, Intel Xeon).", "r²SCAN+rVV10 search for saddles and their ends in our DFT code, with the learned potential PET-MAD choosing the steps (162 atoms): 3,059 s on 16 vCPUs (AMD EPYC).", "r²SCAN+rVV10 relaxation of a molecule in our DFT code, with the learned potential PET-MAD choosing the steps (2 atoms): 14 s on 8 vCPUs (Intel Xeon).", "r²SCAN+rVV10 single point of a molecule in our DFT code, with a search for lower electronic states (2 atoms): 33 s on 8 vCPUs (AMD EPYC).", "rev-vdW-DF2 single point of a molecule in our DFT code, with a search for lower electronic states (2 atoms): 14 s on 8 vCPUs (Intel Xeon).", "RPBE single point of a molecule in our DFT code, with a search for lower electronic states (2 atoms): 28 s on 8 vCPUs (Intel Xeon).", "HSE06-D3(BJ) single point of a molecule in our DFT code, with a search for lower electronic states (2 atoms): 15 s on 8 vCPUs (Intel Xeon).", "ωB97M-V single point of a molecule in our DFT code, with a search for lower electronic states (2 atoms): 52 s on 8 vCPUs (Intel Xeon).", "rev-vdW-DF2 single point in our DFT code, with a search for lower electronic states (162 atoms): 153 s on 16 vCPUs (AMD EPYC).", "RPBE single point in our DFT code, with a search for lower electronic states (162 atoms): 130 s on 16 vCPUs (AMD EPYC).", "HSE06-D3(BJ) single point in our DFT code, with a search for lower electronic states (162 atoms): 36 s on one H200.", "ωB97M-V single point in our DFT code, with a search for lower electronic states (162 atoms): 123 s on one H200.", "rev-vdW-DF2 single points on 3 structures in our DFT code, with a search for lower electronic states (162 atoms): 567 s on 16 vCPUs (AMD EPYC).", "RPBE single points on 3 structures in our DFT code, with a search for lower electronic states (162 atoms): 760 s on 16 vCPUs (Intel Xeon).", "HSE06-D3(BJ) single points on 3 structures in our DFT code, with a search for lower electronic states (162 atoms): 106 s on one H200.", "ωB97M-V single points on 3 structures in our DFT code, with a search for lower electronic states (162 atoms): 378 s on one H200.", "r²SCAN+rVV10 force constants by finite differences in our DFT code, 4 runs (160 to 162 atoms): 490 to 1,414 s each on 16 vCPUs (AMD EPYC, Intel Xeon).", "r²SCAN+rVV10 force constants by finite differences in our DFT code (2 atoms): 37 s on 8 vCPUs (Intel Xeon).", "single points of a molecule or a capped cluster in HSE06-D3(BJ), ωB97M-V, r²SCAN+rVV10, in a triple-zeta basis, in our DFT code, 5 runs (2 to 16 atoms): 6 to 39 s each on 8 vCPUs (Intel Xeon).", "CCSD(T) of a molecule or a capped cluster in a triple-zeta basis, with MP2 in a quadruple-zeta one, in our DFT code, 4 runs (14 to 16 atoms): 34 to 112 s each on 16 vCPUs (AMD EPYC, Intel Xeon).", "CCSD(T) of a molecule or a capped cluster in a triple-zeta basis, with MP2 in a quadruple-zeta one, in our DFT code (2 atoms): 10 s on 8 vCPUs (Intel Xeon)."]}